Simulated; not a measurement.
{"formula": "Ni2GaAl2", "space_group": "P-3m1", "property": "optical response and colour of a metal", "method": {"name": "r²SCAN", "program": "dft", "known_error": "In our tests on 21 metals, its reflectance near 633 nm missed the measured one by 4 percentage points in the median, but by 19 to 28 in copper, TiN and AuAl₂, and in an earlier test by 38 in VN."}, "notes": ["The spectrum is that of independent particles, without local fields or spin–orbit coupling. The free electrons' damping isn't calculated, but taken as 0.1 eV. The transitions between bands are smeared by 0.1 eV, and their lifetimes, which would smooth peaks and dips, are left out.", "A reflectance is a flat surface's at normal incidence, and the colour is that of its mirror reflection in daylight. They and ε are means over polarisations. The film is free-standing and has that mean ε, and the sunlight is AM1.5G. The sphere is far smaller than the wavelength, and a value for a range is a mean over photon energy. The dip is the lowest clear local minimum from 390 to 750 nm, and its place is only rough.", "The lowest plasmon is taken as the first energy at which ε₁ rises through zero with an ε₂ under 2, or under 5 if that zero is sharp. The strongest peak of energy loss can lie far higher. Over 8 eV ε₁ often grazes zero, so the plasmon can be many eV wide, and another zero could have counted. Its energy hasn't been tested against measurement."], "values": {"unscreened_plasma_energy_of_free_electrons_eV": 5.45, "least_unscreened_plasma_energy_over_polarisations_eV": 4.24, "polarisation_of_plasmon_and_onset": "across c", "lowest_plasmon_eV": 17.11, "interband_onset_eV": null, "reflectance_percent": {"450 nm": 42, "550 nm": 46, "633 nm": 50, "650 nm": 50}, "permittivity_at_633_nm": {"ε1": 2.3, "ε2": 16}, "dip_in_reflectance": {"wavelength_nm": 420, "reflectance_percent": 40}, "interband_ε2": {"0.5 eV": 23, "0.75 eV": 16, "1 eV": 12, "1.25 eV": 17, "1.5 eV": 15, "2 eV": 16, "3 eV": 12, "5 eV": 11}, "colour_CIELAB": {"L*": 73, "a*": 3, "b*": 5, "C*": 6}, "sunlight_absorbed_by_an_opaque_piece_percent": 46, "daylight_through_a_10_nm_film_percent": 31, "width_of_hyperbolic_range_eV": 0.0, "absorption_of_a_small_sphere_in_water_um2_per_um3": {"400 to 700 nm": 16, "700 to 1350 nm": 7.3}, "mean_interband_ε2_from_800_to_2500_nm": 15}, "structure": {"cell": {"a": 3.999, "c": 4.891}, "sites": [["Ni", "2d", "1/3", "2/3", 0.1486], ["Ga", "1a", 0, 0, 0], ["Al", "2d", "1/3", "2/3", 0.6479]], "relaxed_in": "r²SCAN", "starting_structure": "a calculated one from the Open Quantum Materials Database"}, "ground_state": {"method": "r²SCAN", "program": "dft", "energy_above_hull_meV_per_atom": 10, "magnetic_order": "none"}, "notes_on_the_results": {"notes": ["The free electrons' plasma energy is 5.45 eV (6.0 across c and 4.2 along c). The plasmon is given for light polarised across c, where the crystal conducts best. That polarisation's ε₁ first rises through zero at 2.24 eV, but with an ε₂ of 11 that is too damped to count as a plasmon. The lowest zero that is sharp, or has little loss, is the plasmon at 17.11 eV.", "Up to 8 eV, the mean ε₂ of the transitions between bands has local peaks of 17 at 1.3 eV and 16 at 3.4 eV. For light polarised across c, the ε₂ of the transitions between bands is already over 1 at 0.3 eV, the lowest energy that is looked at, so no onset is given. A clear window, in which it stays under 1 just above the plasmon, is looked for only where the plasmon lies under 5 eV.", "At 633 nm, by axis, ε is −1.3 + 13i across c and 9.5 + 22i along c.", "The absorption of a small sphere of it in water has no strong, clear peak between 0.5 and 5 eV, but rises to 49 μm² per μm³ by 5 eV. The sphere's plasmon needs ε₁ near −3.5 and a small ε₂.", "From 1.05 eV to 2.24 eV, ε₁ is negative for one polarisation and positive for another, and that is the widest of several such stretches. But to count as hyperbolic it has to be larger in size than ε₂ in both, and no such range is 0.05 eV wide. Within that stretch it comes nearest at 1.12 eV, where ε is −9.6 + 20i across c and 4.6 + 9.2i along c."]}, "run_times": {"this_property": ["r²SCAN single point with independent-particle optics (5 atoms, 972 k-points, 61 bands, k·p interpolation between the k-points): 44 s on 4 vCPUs (AMD EPYC)."]}}